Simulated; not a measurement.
{"formula": "CdIn2O4", "space_group": "Fd-3m", "property": "relaxed structure and ground state", "method": {"name": "B3LYP", "program": "dft", "in_general": "The crystal is relaxed with density functional theory in a plane-wave PAW code, using B3LYP, a hybrid functional that was fitted to molecules, with a fifth of exact exchange, with spin. DFT starts from a learned potential's guess (PET-MAD or PET-OMat) where that lies near the starting structure, and from the starting structure too where the guess goes far. A few collinear magnetic orders are tried wherever a moment survives, and the relaxation keeps the starting symmetry unless such an order lowers it. All this is at 0 K, for perfectly ordered crystals, without zero-point energy, spin–orbit coupling, a Hubbard U or long-range dispersion forces. Here r²SCAN relaxes each crystal first and searches its magnetic orders. B3LYP then relaxes it again on a coarser k-mesh, and its energy is corrected to the usual mesh by the change that r²SCAN shows between the two. In HSE06, where we tested it, that leaves an error of about 2 meV per atom in an insulator, and up to 20 in a metal. Where both functionals give a crystal no moments and a gap of over 0.15 eV, and r²SCAN shows that the coarser mesh displaces its structure, that is corrected in the same way.", "caveats": ["It is calculated as a normal spinel, with all the Cd on the tetrahedral sites. Real samples can be partly inverted."]}, "structure": {"origin_choice": 2, "cell": {"a": 9.284}, "sites": [["Cd", "8a", 0.125, 0.125, 0.125], ["In", "16d", 0.5, 0.5, 0.5], ["O", "32e", 0.2634, 0.2634, 0.2634]], "relaxed_in": "B3LYP", "starting_structure": "a measured one from the Crystallography Open Database", "before_relaxation": {"space_group": "Fd-3m", "origin_choice": 2, "cell": {"a": 9.166}, "sites": [["Cd", "8a", 0.125, 0.125, 0.125], ["In", "16d", 0.5, 0.5, 0.5], ["O", "32e", 0.26, 0.26, 0.26]]}}, "values": {"volume_Å3_per_atom": 14.29, "density_g_per_cm3": 6.74, "formation_energy_eV_per_atom": -1.566, "band_gap_eV": 2.69, "least_direct_gap_eV": 2.77, "magnetic_order": "none"}, "measured": ["Measured at an unlisted temperature: a = 9.166 Å (Zeitschrift für Kristallographie 140, 410, 1974; COD 8104161). The relaxed volume is 3.9% larger. In the measured cell, the relaxed fractional coordinates put every atom within 0.06 Å of its measured place."], "notes_on_the_results": {"notes": ["Relaxed CdIn₂O₄: space group Fd-3m, 14 atoms in the primitive cell, 14.29 Å³ per atom, 6.74 g/cm³", "Neighbours: Cd has 4 O at 2.23 Å [CdO₄ tetrahedron]. In has 6 O at 2.20 Å [InO₆ octahedron, angles 83 to 97°]. O has 3 In at 2.20 Å and 1 Cd at 2.23 Å. The shortest In–In distance is 3.28 Å and Cd–In 3.85 Å.", "Formation energy: −1.566 eV per atom, from hcp Cd (space group P6_3/mmc), tetragonal In (space group I4/mmm) and O₂ molecules.", "Magnetism: no moments.", "r²SCAN had relaxed the crystal to 13.91 Å³ per atom.", "Band gap (B3LYP): 2.69 eV, indirect, from L to Γ. The least direct gap is 2.77 eV, at Γ. On this structure r²SCAN's gap is 1.45 eV, and its least direct gap is 1.52 eV."]}, "run_times": {"this_calculation": ["r²SCAN single point, 4 runs (14 atoms): from 5 s to 9 s (both of those: 6×6×6 k-mesh) on 4 vCPUs, summing to 25 s.", "r²SCAN relaxation (14 atoms, 4×4×4 k-mesh, 5 steps): 9 s on 4 vCPUs (Intel Xeon Platinum 8488C).", "B3LYP relaxation (14 atoms, 3×3×3 k-mesh, 5 steps): 29 s on 16 vCPUs (AMD EPYC).", "r²SCAN single point with band energies, 2 runs (14 atoms, 4×4×4 k-mesh): 7 s (bands at 33 k-points) and 9 s (bands at 16 k-points) on 4 vCPUs.", "B3LYP single point (14 atoms, 4×4×4 k-mesh): 25 s on 16 vCPUs (Intel Xeon).", "Together these used 18 vCPU-minutes."]}}